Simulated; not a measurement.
{"formula": "SeS2", "space_group": "C2", "property": "orbital make-up of the electronic states", "method": {"name": "r²SCAN+rVV10, with Löwdin's projections of the states", "program": "our DFT code", "known_error": "In our tests on 61 crystals, our DFT code and VASP agreed within 0.05 eV on a centre and 1 point on a share nine times in ten, but another choice of orbitals often changes a share by 10 to 60% of itself, and typically moves a centre by 0.1 eV, or by 0.3 for an early metal's d and 0.7 for a metal's p."}, "notes": ["Our DFT code projects the states on free atoms' orbitals, made orthogonal by Löwdin's method, and our own script averages over energy, so counts and shares are approximate.", "A shell's centre is the mean energy of the middle 80% of its filled states, over all its element's atoms, and its marks are the means around their 10% and 90% points. Its count includes its share of the bonds, so a formally empty shell has one too.", "Energies are from the valence-band top, and states are counted down to −17 eV. A shell may have gaps between its marks, so its centre is a mean and needn't be a level. Weight in a distant band can pull a mark far out, and the centre too.", "The shares of the highest filled and the lowest empty state are means over any states that are degenerate with them. Those within 0.3 eV can differ, since a flatter band nearby can outweigh that state.", "The rest of the states lies in shells that aren't named, such as most elements' outer s, or in no orbital, as between the atoms.", "These states are calculated without spin–orbit coupling, which would split Se 4p.", "The remaining notes are on the crystal's structure and ground state.", "The gap in r²SCAN+rVV10 is typically 20 to 30% too narrow, by our tests."], "structure": {"cell": {"a": 7.698, "b": 4.287, "c": 4.612, "beta": 90.78}, "sites": [["Se", "2a", 0, 0, 0], ["S", "4c", 0.0955, 0.3271, 0.3458]], "relaxed_in": "r²SCAN+rVV10", "starting_structure": "a calculated one from the Alexandria database"}, "values": {"filled_shells": {"Se 4p": {"electrons_per_atom": 4.0, "centre_eV": -3.26, "lower_mark_eV": -8.4, "upper_mark_eV": -0.8}, "S 3p": {"electrons_per_atom": 4.1, "centre_eV": -3.75, "lower_mark_eV": -8.9, "upper_mark_eV": -0.9}}, "shares_within_0.3_eV_of_the_valence_band_top_percent": {"S 3p": 69, "Se 4p": 23, "the rest": 8}, "shares_within_0.3_eV_of_the_conduction_band_bottom_percent": {"S 3p": 42, "Se 4p": 41, "the rest": 17}, "shares_of_the_highest_filled_state_percent": {"S 3p": 79, "Se 4p": 13, "the rest": 8}, "shares_of_the_lowest_empty_state_percent": {"Se 4p": 54, "S 3p": 30, "the rest": 16}}, "ground_state": {"method": "r²SCAN+rVV10", "program": "our DFT code", "energy_above_hull_meV_per_atom": 49, "magnetic_order": "none"}, "run_times": {"this_property": ["Our DFT code, r²SCAN+rVV10 single point with density of states (3 atoms, 294 k-points, 2,700-point k-mesh for the density of states): 12 s on 16 vCPUs (AMD EPYC)."]}}